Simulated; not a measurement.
{"formula": "CrNiPd2", "space_group": "P4/mmm", "property": "electric field gradients and quadrupole couplings", "method": {"name": "r²SCAN", "program": "our DFT code", "known_error": "In our tests on 74 crystals, none a known magnet or with a U, 83 quadrupole couplings lay typically 10% from the measured ones, but small ones can be far off, and in four salts with nearly degenerate d orbitals Fe's Mössbauer splittings were mostly 1.6 to 3 times too large."}, "notes": ["The gradients are for atoms at rest. Vzz is the tensor's principal value of largest size. A coupling is the size of eQVzz/h, for the isotope's tabulated quadrupole moment Q (Stone, IAEA, INDC(NDS)-0833, 2021).", "The gradient at Pd is what is left of large parts that cancel. In our repeats of gradients over 0.3 × 10²¹ V/m² that passed our other checks, our DFT code's and VASP's sizes differed by over a quarter at 3 of 36 sites of Pd and 12 of 55 of Pt.", "The gradient at Ni is less sure than the known error says. In our repeats of gradients over 0.3 × 10²¹ V/m² that passed our other checks, our DFT code's and VASP's sizes differed by over a quarter at 17 of 48 sites of Ni and 12 of 44 of Ir, against 4% of all others.", "The remaining notes are on the crystal's structure and ground state.", "r²SCAN puts the magnetic metals Cr, Fe and Co too low in energy beside many of their compounds, so one that has been made can seem unstable, most of all where that element is among its competing phases.", "r²SCAN can give a metal moments that are too large, or that the real one lacks, and can choose the wrong order."], "caution": "Some of these results are doubtful; see the notes after them.", "values": {"sites": {"Cr": {"Vzz_1e21_V_per_m2": -0.6, "asymmetry": 0.0, "Vzz_axis": "along c", "isotope": "53Cr", "quadrupole_coupling_size_MHz": 2.16, "highest_NQR_line_MHz": 1.08}, "Ni": {"Vzz_1e21_V_per_m2": -2.41, "asymmetry": 0.55, "isotope": "61Ni", "quadrupole_coupling_size_MHz": 9.46, "highest_NQR_line_MHz": 4.96}, "Pd": {"Vzz_1e21_V_per_m2": 4.58, "asymmetry": 0.96, "isotope": "105Pd", "quadrupole_coupling_size_MHz": 73.2, "highest_NQR_line_MHz": 19.5}}}, "structure": {"cell": {"a": 3.866, "c": 3.66}, "sites": [["Cr", "1a", 0, 0, 0], ["Ni", "1c", 0.5, 0.5, 0], ["Pd", "2e", 0, 0.5, 0.5]], "relaxed_in": "r²SCAN", "starting_structure": "a calculated one from the Alexandria database"}, "ground_state": {"method": "r²SCAN", "program": "our DFT code", "energy_above_hull_meV_per_atom": 57, "magnetic_order": "ferrimagnetic"}, "notes_on_the_results": {"notes": ["At Cr, a coarser mesh of k-points changes the gradient by 11%.", "By Löwdin's projections, Cr's d orbitals hold 4.90 electrons, and dxy + dx²−y² − (dxz + dyz)/2 − dz² is −0.01, with z along the axis of Vzz. These counts move charge from anions to cations, so they compare only between sites with like neighbours, and to about 0.03 electron. A positive imbalance makes Vzz more positive, but uneven p orbitals, which aren't counted, often outweigh it.", "At Ni and Pd, a coarser mesh of k-points may change the gradient by up to a quarter, or by 0.04 × 10²¹ V/m² where it is small.", "The gradients are those of the magnetic state, whose order, uneven filling of the orbitals or slight distortion can give a site a gradient or an asymmetry that the structure's symmetry forbids. Where it makes a site's atoms differ, the largest is given. Vzz runs from −0.60 to −0.40 at Cr. An NQR line leaves out the hyperfine field of that order, which would split it.", "Where the asymmetry is near 1, Vzz's sign and axis say little."]}, "run_times": {"this_property": ["Our DFT code, r²SCAN single point with electric field gradients, 2 runs (8 atoms, spin-polarised): 48 s (12×12×12 k-mesh) and 97 s (16×16×16 k-mesh) on 16 vCPUs (AMD EPYC).", "Our DFT code, r²SCAN single point (8 atoms, 10×10×10 k-mesh, spin-polarised): 2.3 min on 4 vCPUs (AMD EPYC).", "Together these used 48 vCPU-minutes."]}}